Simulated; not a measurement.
{"formula": "EuTiO3", "space_group": "Pm-3m", "property": "the elastic constants, and the bulk, shear and Young's moduli", "method": {"name": "small strains, starting from the crystal as relaxed in vdW-DF-cx", "program": "VASP 6.6.1", "run_in": "vdW-DF-cx", "as_run": ["VASP strained the relaxed crystal, in vdW-DF-cx."], "in_general": "The cell is strained slightly along each independent direction, its atoms are relaxed, and the elastic constants are read from the stresses, in the ground state's own method and magnetic order. The moduli are Hill's means for a dense polycrystal at 0 K. They say how a perfect crystal gives at first, and nothing of when it yields or breaks. Our DFT code, VASP or ABINIT gives the forces and stresses, and our own scripts fit the constants to them. Outside our DFT code they also relax the atoms, and they correct VASP's stress for its cutoff.", "caveats": ["The ground state's runs didn't search the filling of the open d or f shell, so a state of lower energy, perhaps with a gap, may have been missed."]}, "notes": ["VASP strained the relaxed crystal, in vdW-DF-cx."], "values": {"bulk_modulus_in_GPa": 190, "shear_modulus_in_GPa": 108, "Young's_modulus_in_GPa": 273}, "structure": {"cell": {"a": 3.886}, "sites": [["Eu", "1a", 0, 0, 0], ["Ti", "1b", 0.5, 0.5, 0.5], ["O", "3c", 0, 0.5, 0.5]], "relaxed_in": "vdW-DF-cx", "starting_structure": "a measured one from the Crystallography Open Database"}, "notes_on_the_results": {"notes": ["Elastic constants in GPa (atoms relaxed under strains of about 2%): C₁₁ = 361, C₁₂ = 104, C₄₄ = 96.6.", "A polycrystal, by Hill's mean: bulk modulus 190 GPa, shear modulus 108 GPa, Young's modulus 273 GPa, Poisson's ratio 0.26."]}, "run_times": {"this_calculation": ["The learned potential PET-OMat, finite-difference Hessian to precondition DFT's relaxation, 3 runs (10 atoms): 1 s each on 4 vCPUs (Intel Xeon), summing to 3 s.", "VASP, vdW-DF-cx relaxation in a fixed cell for the elastic constants, 3 runs (10 atoms, 11×11×11 k-mesh, spin-polarised, 1 step): 3.5 to 12 min each on 16 vCPUs (Intel Xeon), summing to 27 min.", "Together these used 7.1 vCPU-hours."]}}